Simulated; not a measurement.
{"formula": "Sc2PdAu", "space_group": "P4/mmm", "property": "optical response and colour of a metal", "method": {"name": "r²SCAN", "program": "dft", "known_error": "In our tests on 21 metals, its reflectance near 633 nm missed the measured one by 4 percentage points in the median, but by 19 to 28 in copper, TiN and AuAl₂, and in an earlier test by 38 in VN."}, "notes": ["The spectrum is that of independent particles, without local fields or spin–orbit coupling. The free electrons' damping isn't calculated, but taken as 0.1 eV. The transitions between bands are smeared by 0.1 eV, and their lifetimes, which would smooth peaks and dips, are left out.", "A reflectance is a flat surface's at normal incidence, and the colour is that of its mirror reflection in daylight. They and ε are means over polarisations. The film is free-standing and has that mean ε, and the sunlight is AM1.5G. The sphere is far smaller than the wavelength, and a value for a range is a mean over photon energy. The dip is the lowest clear local minimum from 390 to 750 nm, and its place is only rough.", "r²SCAN puts the filled d bands of Au too high, so any transitions from them begin too low, in a true metal by some tenths of an eV.", "The lowest plasmon is taken as the first energy at which ε₁ rises through zero with an ε₂ under 2, or under 5 if that zero is sharp. The strongest peak of energy loss can lie far higher. Over 8 eV ε₁ often grazes zero, so the plasmon can be many eV wide, and another zero could have counted. Its energy hasn't been tested against measurement."], "structure": {"cell": {"a": 3.338, "c": 6.688}, "sites": [["Sc", "2g", 0, 0, 0.2428], ["Pd", "1c", 0.5, 0.5, 0], ["Au", "1d", 0.5, 0.5, 0.5]], "relaxed_in": "r²SCAN", "starting_structure": "a calculated one from the Alexandria database"}, "values": {"unscreened_plasma_energy_of_free_electrons_eV": 6.2, "least_unscreened_plasma_energy_over_polarisations_eV": 6.14, "polarisation_of_plasmon_and_onset": "none, as they are those of the mean ε", "lowest_plasmon_eV": 11.37, "interband_onset_eV": null, "reflectance_percent": {"450 nm": 21, "550 nm": 36, "633 nm": 54, "650 nm": 58}, "permittivity_at_633_nm": {"ε1": -3.9, "ε2": 4.8}, "dip_in_reflectance": {"wavelength_nm": 470, "reflectance_percent": 19}, "interband_ε2": {"0.5 eV": 30, "0.75 eV": 13, "1 eV": 9.5, "1.25 eV": 5.5, "1.5 eV": 5.0, "2 eV": 4.3, "3 eV": 5.9, "5 eV": 12}, "plasmonic_quality_−ε1/ε2_at_633_nm": 0.82, "colour_CIELAB": {"L*": 67, "a*": 10, "b*": 24, "C*": 26}, "sunlight_absorbed_by_an_opaque_piece_percent": 38, "daylight_through_a_10_nm_film_percent": 61, "width_of_hyperbolic_range_eV": 0.0, "absorption_of_a_small_sphere_in_water_um2_per_um3": {"400 to 700 nm": 30, "700 to 1350 nm": 7.3}, "mean_interband_ε2_from_800_to_2500_nm": 10}, "ground_state": {"method": "r²SCAN", "program": "dft", "energy_above_hull_meV_per_atom": 8, "magnetic_order": "none"}, "notes_on_the_results": {"notes": ["The free electrons' plasma energy is 6.20 eV (6.1 across c and 6.3 along c). The mean ε₁ first rises through zero at 2.43 eV, but with an ε₂ of 4.0 that is too damped to count as a plasmon. With such a loss a zero counts only if its width is under a fifth of its energy, and this one's width is 0.74 eV. The lowest zero that is sharp, or has little loss, is the plasmon at 11.37 eV.", "Up to 8 eV, the mean ε₂ of the transitions between bands has a local peak of 13 at 4.8 eV. It is already over 1 at 0.3 eV, the lowest energy that is looked at, so no onset is given. A clear window, in which it stays under 1 just above the plasmon, is looked for only where the plasmon lies under 5 eV.", "At 633 nm, depending on the polarisation, it reflects 55% across c and 52% along c, a contrast of 3 points.", "Between 0.5 and 5 eV, a small sphere of it in water absorbs with its most prominent peak at 2.03 eV, where its cross-section for each volume is 45 μm² per μm³ and ε is −3.1 + 4.6i for the polarisation that absorbs most. The sphere's plasmon needs ε₁ near −3.5 and a small ε₂.", "From 4.90 eV to 5.34 eV, ε₁ is negative for one polarisation and positive for another, and that is the widest of several such stretches. But to count as hyperbolic it has to be larger in size than ε₂ in both, and no such range is 0.05 eV wide. Within that stretch it comes nearest at 5.05 eV, where ε is 1.4 + 12i across c and −1.3 + 11i along c."]}, "run_times": {"this_property": ["r²SCAN single point with independent-particle optics (4 atoms, 810 k-points, 405-point k-mesh for the optics, 70 bands, k·p interpolation between the k-points): 31 s on 4 vCPUs (AMD EPYC)."]}}